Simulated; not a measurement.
{"formula": "NaAg2AlF6", "space_group": "R-3", "property": "effective masses", "method": {"name": "r²SCAN without spin–orbit coupling or phonons, as the bare bands' conductivity masses, averaged over each edge's carriers at 300 K", "program": "The DFT code and BoltzTraP2 26.3.1", "known_error": "We have no test on bands as narrow as its holes', whose masses depend strongly on the functional, and whose real carriers often hop as small polarons, while in our tests the electrons' masses of 12 semiconductors were 8% off HSE06's."}, "notes": ["A carrier's mass is the harmonic mean over directions.", "The distance to the next band is the least at one k-point, among the states within 0.1 eV of the edge.", "Coordinates of k are in the reciprocal axes of the conventional cell.", "The remaining notes are on the crystal's structure and ground state.", "r²SCAN puts Cu's and Ag's filled d levels too high, so such a compound's gap is typically 1 to 2 eV too narrow, and can close."], "structure": {"cell": {"a": 5.623, "c": 13.551}, "sites": [["Na", "3a", 0, 0, 0], ["Ag", "6c", 0, 0, 0.2513], ["Al", "3b", 0, 0, 0.5], ["F", "18f", 0.0412, 0.4456, 0.2434]], "relaxed_in": "r²SCAN", "starting_structure": "a calculated one, made by putting other elements into a structure from the Materials Project or the Crystallography Open Database and relaxing it with the learned potential PET-OMat"}, "values": {"electron_mass_mₑ": 0.53, "electron_masses_by_direction_mₑ": {"in the ab plane": 0.51, "along c": 0.56}, "electron_density_of_states_mass_mₑ": 0.52, "effective_density_of_conduction_states_at_300_K_per_cm3": 9.5e+18, "conduction_bottom_at": "Γ", "distance_to_the_next_conduction_band_eV": 3.38, "hole_mass_mₑ": 9.5, "hole_masses_by_direction_mₑ": {"in the ab plane": 6.9, "along c": 36}, "hole_density_of_states_mass_mₑ": 26, "effective_density_of_valence_states_at_300_K_per_cm3": 3.4e+21, "valence_top_at": "zone-boundary point k = (0.5, 0, 0.5)", "distance_to_the_next_valence_band_eV": 0.0}, "ground_state": {"method": "r²SCAN", "program": "dft", "energy_above_hull_meV_per_atom": 0, "magnetic_order": "none"}, "run_times": {"this_property": ["r²SCAN single point with band energies, 2 runs (10 atoms, 4×4×4 k-mesh): 15 s (bands at 74 k-points) and 16 s (bands at 130 k-points) on 4 vCPUs (Intel Xeon).", "r²SCAN single point with band energies, 3 runs (10 atoms, 4×4×4 k-mesh): from 5 s to 10 s (both of those: bands at 320 k-points) on 16 vCPUs, summing to 25 s.", "BoltzTraP2, band interpolation and Boltzmann transport (10 atoms, 11 bands, 460 irreducible k-points): 10 s on 4 vCPUs (Intel Xeon).", "Together these used 9.4 vCPU-minutes."]}}